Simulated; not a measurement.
{"conductor": "Mo (bcc)", "boundary": "Σ3 (110) twist boundary", "disorientation_deg": 60.0, "guest": "Sc", "series": ["The resistance that guests add to the Σ3 (110) twist boundary of Mo (bcc)", "The resistance that Sc adds to conductors' grain boundaries"], "method": "Landauer transmission at zero bias between two semi-infinite perfect crystals, from plane-wave PAW DFT in our DFT code, in r²SCAN, PBEsol and LAK (the meta-GGA of Lebeda, Aschebrock and Kümmel), all on one structure. The junction's potential comes from a slab of 69 atoms, with about 15 Å or more of each crystal, k-points that span 38 Å or more, a Gaussian smearing of 0.1 eV and no search for lower electronic states. Each crystal's potential comes from a bulk run of its own. The plane waves fade out smoothly around 450 eV in r²SCAN, 300 eV in PBEsol and 570 eV in LAK. The conductance per area, G, is averaged over the electrons' energies at 300 K, with the atoms at rest, and is summed over 1,670 inequivalent k-points in r²SCAN, which the program refined. With G₁ and G₂ the perfect crystals' ballistic conductances, the specific resistance is 1/G − (1/G₁ + 1/G₂)/2, a formula that takes the arriving electrons' directions to be randomised. 1 fΩ m² is 10⁻¹⁵ Ω m². Those sizes and methods are of the cell with 4.75 guests per nm². The clean boundary has the same cutoffs, in its own repeat.", "structure_found_by": "The clean boundary is flat, ordered and at 0 K. 2,604 trials on interatomic potentials, ranked by the learned potential PET-MAD, proposed its forms. r²SCAN relaxed the best in a periodic bicrystal, whose boundaries are about 15 Å apart, and this is the lowest that ended soundly, or the simplest that ties with it. It was then set between two perfect crystals at r²SCAN's lattice, which were held at the offset of that bicrystal's grains, and r²SCAN relaxed the 20 Å between them again, in a slab with about 7 Å or more of each. At 1.19 guests per nm², a learned potential proposed the guest's sites, r²SCAN relaxed 9 of them, and the lowest sound one was taken. Each denser cell starts from that site in a smaller repeat, with no new search, so it needn't be the lowest form at its coverage, and whether it would form wasn't calculated. Every cell was relaxed as a bicrystal with guests at one of its two boundaries, whose grains could part and slide, and then between perfect crystals as the clean one was. The guests are an ordered array, and not a random one. The dilute guest had no moment over 0.1 μB, so no cell has spin.", "tests": "On 15 ordered grain boundaries in 11 conductors, 25 Å of each crystal in the slab changed the resistance by at most 0.5%. Relaxing a region about 10 Å thicker around each of those boundaries changed its resistance by at most 2%. As a second code, SIESTA with TBtrans repeated 200 of our smaller ordered boundaries in PBEsol, on the same structures and by the same formula. Of those, 95 had a guest, and 183 were drawn at random. It gave no result on 2 more. Our DFT code's whole resistance differed from SIESTA's by a median 1.3%, and by at most 20%. In seven null tests, in which the guest was the host's own atom in a shaken supercell, the resistance came within 1.5% of the clean boundary's, and our margin for a real change is twice that. Without the refined run, what the guests add in the main method moved by a median 0.2% of the clean boundary's resistance, and by at most 3%, in 51 cells of 19 cases. A null test at copper's coherent twin was then 3.6% off, so without that run the margin is 7% at a boundary that reflects under a tenth.", "lab_check": "We found no usable measurement of what a known amount of an impurity adds to a boundary's resistance. On elemental metals' clean boundaries this method missed its lab check, as in earlier studies, since real polycrystals resisted up to several times as much.", "the_dilute_site": {"about": "In r²SCAN, PBEsol and RPBE, on r²SCAN's structures, scaled to each method's lattice, at a fixed length and at 0 K. A negative energy favours the boundary over the guest's lowest site in the bulk. In 20 tests, twice the area moved such an energy by about 0.04 eV on average (3 to 6% of the mean size), and by 0.2 eV at most. The lab check above isn't of these energies.", "sort": "in place of Mo", "distance_from_the_boundary's_plane_A": 1.09, "segregation_energy_eV": {"r²SCAN": 0.12, "PBEsol": 0.15, "RPBE": 0.12}}, "by_coverage": [{"guests_per_nm2": 1.19, "guests'_spacing_along_their_rows_and_between_those_A": [9.5, 8.9], "doubts": ["Some of these results are doubtful; see the notes after them."], "results": {"r²SCAN": {"specific_resistance_fOhm_m2": 0.875, "conductance_per_fOhm_m2": 0.575, "perfect_crystal's_ballistic_conductance_per_fOhm_m2": 1.16, "percent_of_channels_reflected": 50.3, "percent_that_must_reflect_for_want_of_a_channel_at_the_same_wavevector_of_this_cell": 7.0, "program's_estimate_of_the_k_sum's_error_in_the_conductance_percent": 0.7}, "PBEsol": {"specific_resistance_fOhm_m2": 0.835, "conductance_per_fOhm_m2": 0.5986, "perfect_crystal's_ballistic_conductance_per_fOhm_m2": 1.2, "percent_of_channels_reflected": 50.0, "percent_that_must_reflect_for_want_of_a_channel_at_the_same_wavevector_of_this_cell": 6.0, "program's_estimate_of_the_k_sum's_error_in_the_conductance_percent": 0.7}, "LAK": {"specific_resistance_fOhm_m2": 0.925, "conductance_per_fOhm_m2": 0.5482, "perfect_crystal's_ballistic_conductance_per_fOhm_m2": 1.11, "percent_of_channels_reflected": 50.7, "percent_that_must_reflect_for_want_of_a_channel_at_the_same_wavevector_of_this_cell": 7.0, "program's_estimate_of_the_k_sum's_error_in_the_conductance_percent": 0.7}}, "clean_boundary's_specific_resistance_fOhm_m2": {"r²SCAN": 0.76, "PBEsol": 0.741, "LAK": 0.792}, "added_resistance_fOhm_m2": {"r²SCAN": 0.115, "PBEsol": 0.094, "LAK": 0.133}, "added_as_percent_of_the_clean": {"r²SCAN": 15, "PBEsol": 13, "LAK": 17}, "agreement": "All 3 methods with a value have it raise the resistance, by 13% to 17%.", "in_r²SCAN": {"guest's_neighbours_within_1.25_times_its_shortest_bonds_A": {"Mo": [2.73, 2.75, 2.77, 2.77, 2.82, 2.83, 2.85, 2.96, 3.0, 3.07, 3.12, 3.2, 3.22, 3.43]}, "widening_over_the_clean_boundary_A": 0.03, "grains'_slide_from_the_start_A": 0.39, "largest_change_in_a_distance_under_3.5_A_from_the_start_A": 0.32, "guest's_Bader_charge_e": 1.37}, "notes_on_the_results": {"doubts": ["From its start at the searched site the grains slid by 0.4 Å, and neighbours' distances changed by up to 0.3 Å. So the boundary has changed its form, and the added resistance includes that.", "In r²SCAN and PBEsol and LAK this cell or the clean one lacks the second, refined self-consistent run, so their difference is less sure."]}}, {"guests_per_nm2": 2.37, "guests'_spacing_along_their_rows_and_between_those_A": [5.5, 7.7], "doubts": ["Some of these results are doubtful; see the notes after them."], "results": {"r²SCAN": {"specific_resistance_fOhm_m2": 0.97, "conductance_per_fOhm_m2": 0.5449, "perfect_crystal's_ballistic_conductance_per_fOhm_m2": 1.16, "percent_of_channels_reflected": 52.9, "percent_that_must_reflect_for_want_of_a_channel_at_the_same_wavevector_of_this_cell": 8.0, "program's_estimate_of_the_k_sum's_error_in_the_conductance_percent": 0.7}, "PBEsol": {"specific_resistance_fOhm_m2": 0.93, "conductance_per_fOhm_m2": 0.5665, "perfect_crystal's_ballistic_conductance_per_fOhm_m2": 1.2, "percent_of_channels_reflected": 52.7, "percent_that_must_reflect_for_want_of_a_channel_at_the_same_wavevector_of_this_cell": 8.0, "program's_estimate_of_the_k_sum's_error_in_the_conductance_percent": 0.7}, "LAK": {"specific_resistance_fOhm_m2": 1.02, "conductance_per_fOhm_m2": 0.5209, "perfect_crystal's_ballistic_conductance_per_fOhm_m2": 1.11, "percent_of_channels_reflected": 53.2, "percent_that_must_reflect_for_want_of_a_channel_at_the_same_wavevector_of_this_cell": 9.0, "program's_estimate_of_the_k_sum's_error_in_the_conductance_percent": 0.7}}, "clean_boundary's_specific_resistance_fOhm_m2": {"r²SCAN": 0.76, "PBEsol": 0.741, "LAK": 0.792}, "added_resistance_fOhm_m2": {"r²SCAN": 0.21, "PBEsol": 0.19, "LAK": 0.229}, "added_as_percent_of_the_clean": {"r²SCAN": 28, "PBEsol": 26, "LAK": 29}, "agreement": "All 3 methods with a value have it raise the resistance, by 26% to 29%.", "in_r²SCAN": {"guest's_neighbours_within_1.25_times_its_shortest_bonds_A": {"Mo": [2.71, 2.74, 2.74, 2.75, 2.78, 2.84, 2.86, 2.98, 3.0, 3.07, 3.11, 3.2, 3.22]}, "widening_over_the_clean_boundary_A": 0.05, "grains'_slide_from_the_start_A": 0.43, "largest_change_in_a_distance_under_3.5_A_from_the_start_A": 0.35, "guest's_Bader_charge_e": 1.35}, "notes_on_the_results": {"doubts": ["From its start at the searched site the grains slid by 0.4 Å, and neighbours' distances changed by up to 0.3 Å. So the boundary has changed its form, and the added resistance includes that.", "In r²SCAN and PBEsol and LAK this cell or the clean one lacks the second, refined self-consistent run, so their difference is less sure."]}}, {"guests_per_nm2": 4.75, "guests'_spacing_along_their_rows_and_between_those_A": [2.7, 7.7], "doubts": ["Some of these results are doubtful; see the notes after them."], "results": {"r²SCAN": {"specific_resistance_fOhm_m2": 1.15, "conductance_per_fOhm_m2": 0.4966, "perfect_crystal's_ballistic_conductance_per_fOhm_m2": 1.16, "percent_of_channels_reflected": 57.1, "percent_that_must_reflect_for_want_of_a_channel_at_the_same_wavevector_of_this_cell": 11.0, "program's_estimate_of_the_k_sum's_error_in_the_conductance_percent": 0.7}, "PBEsol": {"specific_resistance_fOhm_m2": 1.09, "conductance_per_fOhm_m2": 0.5198, "perfect_crystal's_ballistic_conductance_per_fOhm_m2": 1.2, "percent_of_channels_reflected": 56.6, "percent_that_must_reflect_for_want_of_a_channel_at_the_same_wavevector_of_this_cell": 11.0, "program's_estimate_of_the_k_sum's_error_in_the_conductance_percent": 0.7}, "LAK": {"specific_resistance_fOhm_m2": 1.22, "conductance_per_fOhm_m2": 0.4721, "perfect_crystal's_ballistic_conductance_per_fOhm_m2": 1.11, "percent_of_channels_reflected": 57.5, "percent_that_must_reflect_for_want_of_a_channel_at_the_same_wavevector_of_this_cell": 11.0, "program's_estimate_of_the_k_sum's_error_in_the_conductance_percent": 0.7}}, "clean_boundary's_specific_resistance_fOhm_m2": {"r²SCAN": 0.76, "PBEsol": 0.741, "LAK": 0.792}, "added_resistance_fOhm_m2": {"r²SCAN": 0.389, "PBEsol": 0.348, "LAK": 0.427}, "added_as_percent_of_the_clean": {"r²SCAN": 51, "PBEsol": 47, "LAK": 54}, "agreement": "All 3 methods with a value have it raise the resistance, by 47% to 54%.", "in_r²SCAN": {"guest's_neighbours_within_1.25_times_its_shortest_bonds_A": {"Sc": [2.73, 2.73], "Mo": [2.74, 2.75, 2.79, 2.89, 2.9, 3.0, 3.02, 3.06, 3.14, 3.27, 3.32]}, "widening_over_the_clean_boundary_A": 0.12, "grains'_slide_from_the_start_A": 0.49, "largest_change_in_a_distance_under_3.5_A_from_the_start_A": 0.33, "guest's_Bader_charge_e": 1.3}, "notes_on_the_results": {"doubts": ["From its start at the searched site the grains slid by 0.5 Å, and neighbours' distances changed by up to 0.3 Å. So the boundary has changed its form, and the added resistance includes that.", "In r²SCAN and PBEsol and LAK this cell or the clean one lacks the second, refined self-consistent run, so their difference is less sure."]}}], "the_boundary": {"about": "In r²SCAN, for the clean boundary in the periodic bicrystal. A bond joins atoms within 3.8 Å. An atom is disturbed if its neighbours lie, as a root mean square, over a tenth of the shortest bond from their places in either grain.", "lattice_constants_A": [3.151, 3.151, 3.151], "energy_J_m2": 0.673, "excess_volume_A3_per_A2": 0.07, "repeat's_area_A2": 21.1, "the_boundary's_plane_is": "no mirror or glide plane", "disturbed_atoms_per_nm2": 28.5, "net_bonds_missing_per_nm2": 0.0, "shortest_distances_A": {"bicrystal": {"Mo–Mo": 2.7}, "bulk": {"Mo–Mo": 2.73}}}, "structure_at_4.75_guests_per_nm2": {"guest's_place_among_the_atoms_between_counted_from_0": 14, "repeat_in_the_plane_A": [[7.7178, 0.0, 0.0], [0.0, 2.7287, 0.0]], "lower_crystal": {"fills_the_heights_below_A": 3.387, "vectors_A": [[0.0, -2.7287, 0.0], [2.5726, 0.9096, 0.0], [-1.2863, 0.9096, 2.2279]], "atoms_A": [["Mo", 5.13, 0.452, 6.729]]}, "atoms_between_A": [["Mo", 6.412, 2.271, 4.499], ["Mo", 1.269, 0.454, 4.497], ["Mo", 3.841, 1.361, 4.505], ["Mo", 7.696, 1.36, 6.726], ["Mo", 2.552, 2.267, 6.734], ["Mo", 5.125, 0.457, 6.733], ["Mo", 3.833, 1.36, 8.945], ["Mo", 1.256, 0.447, 8.959], ["Mo", 6.409, 2.282, 8.965], ["Mo", 2.527, 2.295, 11.161], ["Mo", 5.146, 0.43, 11.161], ["Mo", 7.691, 1.359, 11.176], ["Mo", 1.209, 0.415, 13.442], ["Mo", 6.474, 2.391, 13.48], ["Sc", 3.833, 1.201, 13.496], ["Mo", 7.68, 0.877, 15.835], ["Mo", 2.514, 2.584, 15.836], ["Mo", 5.137, 1.749, 15.857], ["Mo", 6.388, 2.63, 18.046], ["Mo", 1.24, 1.728, 18.058], ["Mo", 3.816, 0.815, 18.07], ["Mo", 2.531, 2.637, 20.275], ["Mo", 5.104, 1.718, 20.276], ["Mo", 7.677, 0.822, 20.282], ["Mo", 3.81, 0.813, 22.505], ["Mo", 6.384, 2.634, 22.511], ["Mo", 1.239, 1.722, 22.511]], "upper_crystal": {"fills_the_heights_above_A": 23.624, "vectors_A": [[2.5726, -0.9096, 0.0], [0.0, 2.7287, 0.0], [-1.2863, -0.9096, 2.2279]], "atoms_A": [["Mo", 3.809, 0.814, 22.51]]}}, "notes_on_the_results": {"doubts": ["In r²SCAN the guest hardly binds to this boundary, if at all, so it wouldn't gather there. Its site lies 1.1 Å from the plane."]}, "run_times": ["r²SCAN relaxation between two leads, in our DFT code, 2 runs (45 atoms): 91 to 93 s each on 16 vCPUs (AMD EPYC).", "r²SCAN relaxation of a bicrystal and its third vector, in our DFT code, 4 runs (78 to 156 atoms): 87 to 345 s each on 32 vCPUs (AMD EPYC, AMD EPYC 9755).", "r²SCAN relaxation between two leads, in our DFT code, 2 runs (90 to 180 atoms): 136 to 612 s each on 32 vCPUs (AMD EPYC, Intel Xeon).", "r²SCAN transmission in our DFT code, 2 runs (138 to 276 atoms): 193 to 724 s each on one H100.", "PBEsol transmission in our DFT code, 2 runs (138 to 276 atoms): 196 to 521 s each on one H100.", "LAK transmission in our DFT code, 2 runs (138 to 276 atoms): 241 to 800 s each on one H100.", "r²SCAN transmission in our DFT code, 2 runs (69 atoms): 2,559 to 2,622 s each on 16 vCPUs (Intel Xeon, Intel Xeon 6975P-C).", "PBEsol transmission in our DFT code, 2 runs (69 atoms): 1,316 to 2,488 s each on 16 vCPUs (AMD EPYC, Intel Xeon).", "LAK transmission in our DFT code, 2 runs (69 atoms): 1,549 to 3,972 s each on 16 vCPUs (AMD EPYC, AMD EPYC 9755).", "r²SCAN relaxation of a bicrystal and its third vector, in our DFT code, 2 runs (39 atoms): 41 to 181 s each on 16 vCPUs (Intel Xeon)."]}